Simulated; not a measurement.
{"formula": "NiPt", "space_group": "P4/mmm", "property": "dilute substitutional solute", "of": {"solute": "Al"}, "method": {"name": "r²SCAN supercell, relaxed in a fixed cell and corrected for its strain", "program": "dft", "known_error": "In pure non-magnetic metals, plain r²SCAN missed 22 measured heats of solution by 0.13 eV on average and up to 0.5, 32 changes of volume by 0.6 Å³ and up to 3.8, with transition metals' the worst, and 18 bindings with a vacancy by 0.07 eV and up to 0.2, and all three heats at saturation were 0.3 to 0.7 eV too high; no compound was checked; no magnet was checked in this functional."}, "notes": ["One atom of Al took the place of one of Ni or Pt in a ferromagnetic supercell of 64 atoms that repeats every 10.5 Å, and the atoms were relaxed in the fixed cell. Each of two unlike sites was calculated.", "No site between the atoms was calculated. Each relaxation kept its starting symmetry, so a lower form with less would have been missed. Zero-point motion and the entropy of vibrations are left out.", "The values leave out spin–orbit coupling.", "The remaining notes are on the crystal's structure and ground state.", "r²SCAN can give a metal moments that are too large, or that the real one lacks, and can choose the wrong order."], "caution": "The crystal's structure or ground state is in some doubt; see the notes after the results.", "structure": {"cell": {"a": 2.71, "c": 3.572}, "sites": [["Ni", "1a", 0, 0, 0], ["Pt", "1d", 0.5, 0.5, 0.5]], "relaxed_in": "r²SCAN", "starting_structure": "a calculated one from the Materials Project"}, "values": {"replaces": "Ni", "heat_of_solution_from_its_element_eV": -2.38, "chemical_potential_of_the_replaced_atom_for_that_heat_from_its_element_eV": -0.16, "heat_of_solution_at_saturation_eV": 0.1, "change_of_volume_Å3_per_solute_atom": 2.9}, "ground_state": {"method": "r²SCAN", "program": "dft", "energy_above_hull_meV_per_atom": 0, "magnetic_order": "ferromagnetic"}, "notes_on_the_results": {"notes": ["Its heat of solution on Ni is −2.38 eV, counted from fcc Al (space group Fm-3m), so dissolving it gives off heat. That is for the growth of the host that favours the solute most, with a chemical potential, counted from the element at 0 K, of −0.16 eV for Ni, in equilibrium with solid Ni₃Pt₅ from Alexandria. It would be −1.78 eV on Pt, in the growth that favours each. So those differences aren't site preferences. In a growth in which the host is poorest in Ni, the Al prefers the site of Ni to that of Pt by 0.71 eV. In a growth in which the host is poorest in Pt, the Al prefers the site of Ni to that of Pt by 0.48 eV. At saturation the heat on Ni is 0.10 eV, with chemical potentials, counted from the elements at 0 K, of −2.38 eV for Al and −0.06 eV for Ni, in equilibrium with solid Pt₂NiAl from Alexandria. That heat depends on how stable solid Pt₂NiAl really is, for which only a predicted structure was used. The higher that is, the less dissolves.", "Relaxing moves the nearest atoms: 8 Pt by 0.02 Å inwards on average; 4 Ni by 0.04 Å outwards on average. By the cell's stress and the host's bulk modulus, each atom of Al would swell the crystal by 2.9 Å³, or 22% of a mean atom's volume. The Al has next to no moment. It changes the crystal's net moment by −1.63 μB.", "The remaining notes are on the crystal's structure and ground state.", "Learned potentials relaxed some other structures of this formula and put them higher, and DFT didn't calculate them, so one may still be lower."]}, "run_times": {"this_property": ["Choice of a supercell: 3 s on 16 vCPUs (Intel Xeon).", "r²SCAN single point, 3 runs (2 atoms, 6,144 k-points, spin-polarised): 10 to 19 s each on 4 vCPUs (AMD EPYC), summing to 46 s.", "r²SCAN single point, 3 runs (64 atoms, 192 k-points, spin-polarised): 5.2 to 5.9 min each on 16 vCPUs (AMD EPYC), summing to 17 min.", "r²SCAN relaxation in a fixed cell, 4 runs (64 atoms, 3×3×3 k-mesh, spin-polarised): from 1.8 min (4 steps) to 5.1 min (11 steps) on 16 vCPUs (AMD EPYC), summing to 15 min.", "Together these used 8.5 vCPU-hours.", "Its runs, timed or not, include those on the perfect crystal, but not any shared ones behind its elements' energies and its competing phases."]}}